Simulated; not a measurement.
{"formula": "HfTiZn", "space_group": "P4/mmm", "property": "orbital make-up of the electronic states", "method": {"name": "r²SCAN, with Löwdin's projections of the states", "program": "our DFT code", "known_error": "In our tests on 61 crystals, our DFT code and VASP agreed within 0.05 eV on a centre and 1 point on a share nine times in ten, but another choice of orbitals often changes a share by 10 to 60% of itself, and typically moves a centre by 0.1 eV, or by 0.3 for an early metal's d and 0.7 for a metal's p."}, "notes": ["Our DFT code projects the states on free atoms' orbitals, made orthogonal by Löwdin's method, and our own script averages over energy, so counts and shares are approximate.", "A shell's centre is the mean energy of the middle 80% of its filled states, over all its element's atoms, and its marks are the means around their 10% and 90% points. Its count includes its share of the bonds, so a formally empty shell has one too.", "In our tests against measurement (in arXiv:1505.05245 and arXiv:2007.11150), r²SCAN put the d states of Zn and Cd 1.6 to 3.2 eV too high.", "Energies are from the Fermi level, and states are counted down to −17 eV. A shell may have gaps between its marks, so its centre is a mean and needn't be a level. Weight in a distant band can pull a mark far out, and the centre too.", "Densities of states are of both spins, and are converged to about 5%, except beside narrow peaks and in dips. Those at the Fermi level are averaged over about 0.1 eV, so beside a steep edge they take in its tail.", "The rest of the states lies in shells that aren't named, such as most elements' outer s, or in no orbital, as between the atoms. Most metals' empty p shells aren't projected on, so their neighbours' counts and shares take in part of that weight.", "These states are calculated without spin–orbit coupling, which would split Hf 5d."], "caution": "The crystal's structure or ground state is in some doubt; see the notes after the results.", "structure": {"cell": {"a": 3.151, "c": 10.768}, "sites": [["Hf", "2g", 0, 0, 0.3298], ["Ti", "2h", 0.5, 0.5, 0.1511], ["Zn", "1a", 0, 0, 0], ["Zn", "1d", 0.5, 0.5, 0.5]], "relaxed_in": "r²SCAN", "starting_structure": "a calculated one from the Open Quantum Materials Database"}, "values": {"filled_shells": {"Hf 5d": {"electrons_per_atom": 3.3, "centre_eV": -1.77, "lower_mark_eV": -4.4, "upper_mark_eV": -0.5}, "Ti 3d": {"electrons_per_atom": 3.0, "centre_eV": -1.35, "lower_mark_eV": -3.4, "upper_mark_eV": -0.3}, "Zn 3d": {"electrons_per_atom": 9.9, "centre_eV": -7.34, "lower_mark_eV": -7.6, "upper_mark_eV": -7.1}}, "states_at_the_fermi_level_per_eV_per_atom": 0.83, "mean_states_per_eV_per_atom_in_ranges_from_the_fermi_level": {"−1.5 to 0 eV": 0.93, "−0.3 to 0 eV": 0.74, "0 to 0.3 eV": 0.82, "0 to 1.5 eV": 1.16}, "shares_at_the_fermi_level_percent": {"Ti 3d": 48, "Hf 5d": 28, "Zn 3d": 1, "the rest": 23}, "states_at_the_fermi_level_per_eV_per_atom_of_its_element": {"Hf 5d": 0.7, "Ti 3d": 1.2, "Zn 3d": 0.017}}, "ground_state": {"method": "r²SCAN", "program": "our DFT code", "energy_above_hull_meV_per_atom": 18, "magnetic_order": "none"}, "notes_on_the_results": {"notes": ["Within 1.5 eV of the Fermi level the density of states, per eV and atom and averaged over about 0.1 eV, is highest (2.23) at +1.10 eV. Within 1.5 eV of the Fermi level it is lowest (0.56) at +0.60 eV.", "The remaining notes are on the crystal's structure and ground state.", "Another structure of this formula, one from OQMD in space group P4/nmm, lies 9 meV per atom below the crystal."]}, "run_times": {"this_property": ["Our DFT code, r²SCAN single point with density of states (6 atoms, 484 k-points, 2,646-point k-mesh for the density of states): 34 s on 4 vCPUs (AMD EPYC)."]}}